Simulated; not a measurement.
{"formula": "Ca4PNSe", "space_group": "Cmcm", "property": "effective masses", "method": {"name": "r²SCAN without spin–orbit coupling or phonons, as the bare bands' conductivity masses, averaged over each edge's carriers at 300 K", "program": "The DFT code and BoltzTraP2 26.3.1", "known_error": "In our tests against HSE06 with spin–orbit coupling, r²SCAN's mean masses were 8% off for the electrons of 12 semiconductors and 13% off for the holes of nine, which were mostly too light."}, "notes": ["A carrier's mass is the harmonic mean over directions.", "The distance to the next band is the least at one k-point, among the states within 0.1 eV of the edge.", "Coordinates of k are in the reciprocal axes of the conventional cell.", "The remaining notes are on the crystal's structure and ground state.", "The gap in r²SCAN is typically 20 to 30% too narrow, by our tests."], "structure": {"cell": {"a": 6.533, "b": 14.912, "c": 6.539}, "sites": [["Ca", "4c", 0, 0.0811, 0.25], ["Ca", "4c", 0, 0.4107, 0.25], ["Ca", "8d", 0.25, 0.25, 0], ["P", "4c", 0, 0.8876, 0.25], ["N", "4c", 0, 0.2516, 0.25], ["Se", "4c", 0, 0.6082, 0.25]], "relaxed_in": "r²SCAN", "starting_structure": "a calculated one from the Alexandria database"}, "values": {"electron_mass_mₑ": 0.42, "electron_masses_by_direction_mₑ": {"along c": 0.32, "along a": 0.32, "along b": 1.1}, "electron_density_of_states_mass_mₑ": 0.46, "effective_density_of_conduction_states_at_300_K_per_cm3": 7.9e+18, "conduction_bottom_at": "zone-boundary point k = (0, 1, 0)", "distance_to_the_next_conduction_band_eV": 0.69, "hole_mass_mₑ": 0.57, "hole_masses_by_direction_mₑ": {"along c": 0.44, "along a": 0.47, "along b": 1.1}, "hole_density_of_states_mass_mₑ": 0.8, "effective_density_of_valence_states_at_300_K_per_cm3": 1.8e+19, "valence_top_at": "Γ", "distance_to_the_next_valence_band_eV": 0.0}, "ground_state": {"method": "r²SCAN", "program": "dft", "energy_above_hull_meV_per_atom": 35, "magnetic_order": "none"}, "run_times": {"this_property": ["r²SCAN single point with band energies (14 atoms, 36 k-points, bands at 42 k-points): 28 s on 4 vCPUs (AMD EPYC).", "r²SCAN single point with band energies, 5 runs (14 atoms, 36 k-points): from 12 s (bands at 174 k-points) to 18 s (bands at 320 k-points) on 16 vCPUs (AMD EPYC), summing to 74 s.", "BoltzTraP2, band interpolation and Boltzmann transport (14 atoms, 4 bands, 442 irreducible k-points): 19 s on 4 vCPUs (AMD EPYC).", "Together these used 23 vCPU-minutes."]}}